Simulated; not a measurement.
{"formula": "Ca3In2O6", "space_group": "Pmc2_1", "property": "electric field gradients and quadrupole couplings", "method": {"name": "r²SCAN", "program": "dft", "known_error": "In our tests on 74 crystals, 83 quadrupole couplings of various elements lay typically 10% from the measured ones, and within 25% four times in five, though small ones can be far off."}, "notes": ["The gradients are for atoms at rest. Vzz is the tensor's principal value of largest size. A coupling is the size of eQVzz/h, for the isotope's tabulated quadrupole moment Q (Stone, IAEA, INDC(NDS)-0833, 2021). A site's number counts its element's sites in the structure's order.", "Spin–orbit coupling is left out, which can move the gradients at and beside In. In our tests it moved some heavy elements' by next to nothing, and Bi's in Bi₂Se₃ by over half.", "The remaining notes are on the crystal's structure and ground state.", "The gap in r²SCAN is typically 20 to 30% too narrow, by our tests."], "caution": "Some of these results are doubtful; see the notes after them.", "values": {"sites": {"Ca1": {"Vzz_1e21_V_per_m2": -1.49, "asymmetry": 0.84, "isotope": "43Ca", "quadrupole_coupling_size_MHz": 1.47, "highest_NQR_line_MHz": 0.292}, "Ca2": {"Vzz_1e21_V_per_m2": -3.42, "asymmetry": 0.91, "isotope": "43Ca", "quadrupole_coupling_size_MHz": 3.37, "highest_NQR_line_MHz": 0.658}, "Ca3": {"Vzz_1e21_V_per_m2": 1.66, "asymmetry": 1.0, "isotope": "43Ca", "quadrupole_coupling_size_MHz": 1.64, "highest_NQR_line_MHz": 0.314}, "Ca4": {"Vzz_1e21_V_per_m2": -3.38, "asymmetry": 0.54, "isotope": "43Ca", "quadrupole_coupling_size_MHz": 3.33, "highest_NQR_line_MHz": 0.692}, "Ca5": {"Vzz_1e21_V_per_m2": 3.58, "asymmetry": 0.61, "isotope": "43Ca", "quadrupole_coupling_size_MHz": 3.54, "highest_NQR_line_MHz": 0.729}, "Ca6": {"Vzz_1e21_V_per_m2": 1.69, "asymmetry": 0.9, "isotope": "43Ca", "quadrupole_coupling_size_MHz": 1.67, "highest_NQR_line_MHz": 0.326}, "In1": {"Vzz_1e21_V_per_m2": 3.81, "asymmetry": 0.71, "Vzz_axis": "at 77° to its shortest bond (to O)", "isotope": "115In", "quadrupole_coupling_size_MHz": 71.1, "highest_NQR_line_MHz": 11.4}, "In2": {"Vzz_1e21_V_per_m2": 2.87, "asymmetry": 0.59, "Vzz_axis": "at 78° to its shortest bond (to O)", "isotope": "115In", "quadrupole_coupling_size_MHz": 53.5, "highest_NQR_line_MHz": 8.66}, "In3": {"Vzz_1e21_V_per_m2": 5.54, "asymmetry": 0.76, "Vzz_axis": "along c", "isotope": "115In", "quadrupole_coupling_size_MHz": 103, "highest_NQR_line_MHz": 16.4}, "In4": {"Vzz_1e21_V_per_m2": -7.82, "asymmetry": 0.23, "Vzz_axis": "towards a neighbouring O", "isotope": "115In", "quadrupole_coupling_size_MHz": 146, "highest_NQR_line_MHz": 24.2}, "O1": {"Vzz_1e21_V_per_m2": -0.62, "asymmetry": 0.55, "isotope": "17O", "quadrupole_coupling_size_MHz": 0.382, "highest_NQR_line_MHz": 0.109}, "O2": {"Vzz_1e21_V_per_m2": 6.17, "asymmetry": 0.49, "isotope": "17O", "quadrupole_coupling_size_MHz": 3.82, "highest_NQR_line_MHz": 1.1}, "O3": {"Vzz_1e21_V_per_m2": -2.78, "asymmetry": 0.45, "isotope": "17O", "quadrupole_coupling_size_MHz": 1.72, "highest_NQR_line_MHz": 0.498}, "O4": {"Vzz_1e21_V_per_m2": -6.86, "asymmetry": 0.94, "isotope": "17O", "quadrupole_coupling_size_MHz": 4.25, "highest_NQR_line_MHz": 1.14}, "O5": {"Vzz_1e21_V_per_m2": 6.41, "asymmetry": 0.21, "isotope": "17O", "quadrupole_coupling_size_MHz": 3.97, "highest_NQR_line_MHz": 1.18}, "O6": {"Vzz_1e21_V_per_m2": 4.37, "asymmetry": 0.11, "isotope": "17O", "quadrupole_coupling_size_MHz": 2.71, "highest_NQR_line_MHz": 0.81}, "O7": {"Vzz_1e21_V_per_m2": -6.22, "asymmetry": 0.6, "isotope": "17O", "quadrupole_coupling_size_MHz": 3.85, "highest_NQR_line_MHz": 1.09}, "O8": {"Vzz_1e21_V_per_m2": -2.07, "asymmetry": 0.28, "isotope": "17O", "quadrupole_coupling_size_MHz": 1.28, "highest_NQR_line_MHz": 0.378}, "O9": {"Vzz_1e21_V_per_m2": -3.32, "asymmetry": 0.52, "isotope": "17O", "quadrupole_coupling_size_MHz": 2.06, "highest_NQR_line_MHz": 0.589}, "O10": {"Vzz_1e21_V_per_m2": -5.73, "asymmetry": 0.74, "isotope": "17O", "quadrupole_coupling_size_MHz": 3.54, "highest_NQR_line_MHz": 0.979}, "O11": {"Vzz_1e21_V_per_m2": -6.93, "asymmetry": 0.69, "isotope": "17O", "quadrupole_coupling_size_MHz": 4.29, "highest_NQR_line_MHz": 1.19}, "O12": {"Vzz_1e21_V_per_m2": -6.78, "asymmetry": 0.33, "isotope": "17O", "quadrupole_coupling_size_MHz": 4.19, "highest_NQR_line_MHz": 1.23}}}, "structure": {"cell": {"a": 3.22, "b": 10.916, "c": 16.593}, "sites": [["Ca", "2a", 0, 0.1092, 0.0013], ["Ca", "2a", 0, 0.1312, 0.3954], ["Ca", "2a", 0, 0.3714, 0.6928], ["Ca", "2b", 0.5, 0.1533, 0.1881], ["Ca", "2b", 0.5, 0.3405, 0.903], ["Ca", "2b", 0.5, 0.3868, 0.5], ["In", "2a", 0, 0.0972, 0.7735], ["In", "2a", 0, 0.3824, 0.088], ["In", "2a", 0, 0.4002, 0.3122], ["In", "2b", 0.5, 0.1261, 0.5937], ["O", "2a", 0, 0.0018, 0.1404], ["O", "2a", 0, 0.1995, 0.8792], ["O", "2a", 0, 0.2543, 0.5589], ["O", "2a", 0, 0.2952, 0.2063], ["O", "2a", 0, 0.4684, 0.9656], ["O", "2b", 0.5, 0.0396, 0.4799], ["O", "2b", 0.5, 0.033, 0.3018], ["O", "2b", 0.5, 0.2075, 0.7137], ["O", "2b", 0.5, 0.25, 0.0509], ["O", "2b", 0.5, 0.2954, 0.3728], ["O", "2b", 0.5, 0.4691, 0.7919], ["O", "2b", 0.5, 0.4896, 0.6198]], "relaxed_in": "r²SCAN", "starting_structure": "a calculated one from the Materials Project"}, "ground_state": {"method": "r²SCAN", "program": "dft", "energy_above_hull_meV_per_atom": 30, "magnetic_order": "none"}, "notes_on_the_results": {"notes": ["By Löwdin's projections, In1's p orbital along the axis of Vzz holds 0.42 electrons, and the two across it 0.41 each on average; In3's p orbital along the axis of Vzz holds 0.40 electrons, and the two across it 0.41 each on average; In4's p orbital along the axis of Vzz holds 0.43 electrons, and the two across it 0.41 each on average. These counts move charge from anions to cations, so they compare only between sites with like neighbours, and to about 0.03 electron. In our tests an imbalance of under 0.2 electron followed the gradient poorly.", "Where the asymmetry is near 1, Vzz's sign and axis say little."]}, "run_times": {"this_property": ["r²SCAN single point with electric field gradients (44 atoms, 72 k-points): 31 s on 16 vCPUs (AMD EPYC).", "r²SCAN single point (44 atoms, 72 k-points): 58 s on 16 vCPUs (AMD EPYC).", "Together these used 24 vCPU-minutes."]}}